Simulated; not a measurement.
{"step": "AlCpI* → AlI* + (Cp)*", "abbreviations": {"Cp": "cyclopentadienyl, C5H5"}, "face": "Al₃Ti(110)", "about": "Part of a network of reactions for the thermal atomic layer deposition of Al3Ti on itself. The slab was cut from the crystal at rev-vdW-DF2's lattice (a = 3.833, c = 8.610 Å), and is 8.1 Å thick, with its lowest 57% of atoms held and Al outermost. In rev-vdW-DF2 it had the lowest surface energy of 23 endings of 9 low-index faces that aren't polar, each in its smallest cell, at chemical potentials midway between those of the film's equilibria with its two neighbouring solids. In rev-vdW-DF2's tests of this slab with Cl, CO and an adatom, a finer k-mesh than the energies' moved an energy of adsorption by up to 0.03 eV (1.9%), a wider cell (where the site was the same) by 0.007 eV (0.5%), and more held layers by 0.07 eV (4.5%), where the percentages are of those energies' mean size.", "method": "Plane-wave PAW DFT in our DFT code. rev-vdW-DF2 made the structures and vibrations, from starts that learned potentials proposed, and r²SCAN+rVV10, optB88-vdW and RPBE are single points on those structures. optB88-vdW is close kin to rev-vdW-DF2, so their agreement shows little, and RPBE has no dispersion, so it binds large fragments too weakly. A star marks what is adsorbed. Each fragment is alone in its cell on a clean face, where a film that grows is crowded and rough. Energies are electronic, with no zero-point energy unless they say so. The slab is Al66Ti18, with its lowest 48 atoms held, in a cell of 1.40 nm² by 25 Å, with a dipole correction. Its k-mesh is 2×2 shifted for structures and 3×3 shifted for energies, which are extrapolated from a Gaussian smearing of 0.2 eV. Each energy had a search for lower electronic states. rev-vdW-DF2's also tested for a magnet, and the other methods have spin only where it found one. Wavenumbers are with the slab held still, so by the reduced mass the stretch of a bond to one of its atoms is too low, by up to about half where that atom is much the lighter. Reactants and products are each at their lowest found, and apart, from runs that aren't among those timed here. Atoms count as bonded within 1.22 times the sum of their covalent radii plus 0.1 Å, and hollows of different stacking aren't told apart.", "search": "The learned potential PET-MAD began 32 scans, and refined the lowest, which it also tried at 24 other places. Another learned potential climbed from 32 copies of the lowest tops. DFT tried 4 of the lowest paths, and a lower one may exist. Moves between sites and conformers are taken to be faster than the step. One calculator jumped between all these structures, which is the likely cause of any warning on its trajectory's energy.", "known_errors": ["Against 15 barriers of small molecules on Ru, Rh, Ir and NiAl, derived from measurements (three are those of functionals that match molecular beams, one of them RPBE), the mean absolute error was 0.41 eV (46% of the mean size) in rev-vdW-DF2, 0.50 (55%) in r²SCAN+rVV10, 0.35 (39%) in optB88-vdW and 0.16 (18%) in RPBE. On average rev-vdW-DF2 put the 7 from the gas 0.56 eV (77%) too low, the 5 splittings on the surface 0.29 eV (31%) too low and the 3 recombinations 0.28 eV (22%) too high. In rev-vdW-DF2, 29 differences between them of over 0.2 eV (0.87 on average) were 58% off, and 86% had the right sign. So rev-vdW-DF2 missed our pass mark (0.2 eV and 25%, with differences under 50% off and 85% right in sign). RPBE met it. Trends between faces are barely tested. No measured case had a halogen, a precursor or a large ligand, or was on Mo or a silicide.", "In all 26 whole reactions that were checked against tabulated enthalpies (of metal halides, carbonyls and RuO₄), all four methods put the way from the gaseous precursor to the film too far uphill, by a mean 1.6 to 1.9 eV a molecule (47% to 57% of the mean size). Their spread doesn't show this error, and how it's shared among the steps is unknown.", "A random 162 steps were searched again on PET-MAD alone, about three times as hard and from another seed. In rev-vdW-DF2 its top was over 0.1 eV lower (about 14% of a typical barrier) in 24, and that much higher in 11. Only 10 of the lower ones were converged saddles that lead to the products, and those were at most 0.5 eV lower.", "As a test of the program alone, VASP made r²SCAN+rVV10 single points on the same structures for 1099 steps of smaller fragments without spin. Its barriers differed from our DFT code's by a mean 0.004 eV (0.6% of their mean size), and by at most 0.03."], "outcome": "The top is a saddle that was converged on DFT's forces, with a negative curvature along its mode. DFT relaxations from its two sides gave the structures before and after it. Those could stop at 0.05 eV/Å, so either may be a shelf and no true minimum.", "top_above_the_reactants_eV": {"rev-vdW-DF2": 0.57, "r²SCAN+rVV10": 0.59, "optB88-vdW": 0.54, "RPBE": 0.57, "range": "0.05 eV, 9% of their mean size (0.05 eV without RPBE)"}, "reaction_energy_eV": {"rev-vdW-DF2": 0.39, "r²SCAN+rVV10": 0.4, "optB88-vdW": 0.36, "RPBE": 0.23, "range": "0.17 eV, 49% of their mean size (0.04 eV without RPBE)", "signs": "agree"}, "rates": {"about": "By transition-state theory, at kT/h over the highest in free energy of the top and the two sides, with no tunnelling, diffusion or count of equivalent paths. Where two fragments meet, a constant is per site, and is to be multiplied by both coverages. The adsorbate's atoms vibrate harmonically on a rigid slab, with imaginary modes and those under 50 cm⁻¹ raised to that, which understates the entropy of what is loosely bound.", "°C": [200, 300, 400], "forward": {"rev-vdW-DF2_zero_point_change_to_the_top_eV": -0.03, "rev-vdW-DF2_prefactor_over_the_top_at_300_°C_per_s": "4.7e+12", "log10_rate_constant_per_s": {"rev-vdW-DF2": [6.9, 7.9, 8.6], "r²SCAN+rVV10": [6.6, 7.7, 8.5], "optB88-vdW": [7.2, 8.1, 8.8], "RPBE": [6.9, 7.9, 8.7], "range": [0.6, 0.4, 0.3], "range_without_RPBE": [0.6, 0.4, 0.3]}}, "backward": {"rev-vdW-DF2_zero_point_change_to_the_top_eV": -0.02, "rev-vdW-DF2_prefactor_over_the_top_at_300_°C_per_s": "1.7e+12", "log10_rate_constant_per_s": {"rev-vdW-DF2": [10.4, 10.7, 11.0], "r²SCAN+rVV10": [10.4, 10.7, 10.9], "optB88-vdW": [10.4, 10.7, 10.9], "RPBE": [8.8, 9.4, 9.8], "range": [1.6, 1.3, 1.2], "range_without_RPBE": [0.0, 0.0, 0.1]}}}, "in_rev-vdW-DF2": {"apart": {"AlCpI*": "Al to 4 Al and 1 Ti; I to 1 Al", "AlI*": "Al to 4 Al and 1 Ti", "(Cp)*": "C to 1 Al (×2)"}, "along_the_path": {"before": {"eV_against_the_top_on_the_structures_mesh": -0.57, "parting_Al1–C2_Å": 2.51, "bonded": "Al to 4 Al and 1 Ti; I to 1 Al"}, "top": {"eV_against_the_top_on_the_structures_mesh": 0.0, "parting_Al1–C2_Å": 2.76, "bonded": "Al to 4 Al and 1 Ti; C to 1 Al (×2)"}, "after": {"eV_against_the_top_on_the_structures_mesh": -0.21, "parting_Al1–C2_Å": 3.65, "bonded": "Al to 3 Al and 1 Ti; C to 1 Al (×2)"}}, "at_the_top": {"bonds_to_the_slab_Å": {"Al1–Ti(s)": [2.54], "Al1–Al(s)": [2.88, 2.9, 2.9, 2.92], "C8–Al(s)": [2.25], "C10–Al(s)": [2.51]}, "own_bonds_Å": {"C2–C4": 1.43, "C4–C6": 1.4, "C6–C8": 1.43, "C2–C10": 1.42, "C8–C10": 1.45, "Al1–I12": 2.56}, "bader_charge_e": -0.91, "bader_charges_e": {"Al1": 0.52, "C2": -0.21, "C4": -0.08, "C6": -0.05, "C8": -0.39, "C10": -0.23, "I12": -0.7}, "work_function_eV": {"clean": 4.3, "with_it": 4.31}, "d_band_centre_of_the_bonded_atoms_when_clean_eV": 1.23, "largest_move_of_a_slab_atom_Å": 0.11, "wavenumbers_cm-1": "17i 21 48 60 69 76 119 126 163 180 218 366 573 581 694 723 757 799 818 846 871 974 993 1038 1052 1096 1231 1316 1342 1396 1418 3063 3086 3117 3117 3132", "structure_Å": "Al1 0.00 0.00 1.26; C2 1.51 -1.75 2.75; H3 0.47 -1.84 3.06; C4 2.38 -0.64 3.00; H5 2.09 0.33 3.37; C6 3.69 -1.05 2.73; H7 4.58 -0.43 2.82; C8 3.68 -2.41 2.29; H9 4.52 -3.11 2.38; C10 2.30 -2.84 2.31; H11 1.96 -3.88 2.23; I12 -1.27 0.75 3.35; Ti(s) 0.06 -0.02 -1.29; Al(s) -1.34 -2.22 -0.03; Al(s) 1.46 2.17 -0.01; Al(s) 1.42 -2.24 0.03; Al(s) -1.35 2.19 -0.04; Al(s) 4.15 -2.14 0.10"}}, "run_times": ["a search for a fragment's poses with the learned potential PET-MAD (96 atoms): 952 s on 16 vCPUs (AMD EPYC).", "a search for a step's saddles with the learned potential PET-MAD (96 atoms): 1,169 s on 16 vCPUs (AMD EPYC).", "rev-vdW-DF2 search for a saddle and its ends in our DFT code, with the learned potential PET-MAD choosing the steps, 2 runs (96 atoms): 436 to 818 s each on 16 vCPUs (AMD EPYC).", "rev-vdW-DF2 relaxation of a slab in our DFT code (84 atoms): 22 s on 16 vCPUs (AMD EPYC).", "rev-vdW-DF2 single point on a slab in our DFT code, with a search for lower electronic states, 3 runs (84 to 96 atoms): 16 to 228 s each on 16 vCPUs (AMD EPYC).", "r²SCAN+rVV10 single point on a slab in our DFT code, with a search for lower electronic states, 2 runs (84 to 96 atoms): 87 to 420 s each on 16 vCPUs (AMD EPYC, Intel Xeon).", "optB88-vdW single point on a slab in our DFT code, with a search for lower electronic states, 2 runs (84 to 96 atoms): 23 to 41 s each on 16 vCPUs (AMD EPYC).", "RPBE single point on a slab in our DFT code, with a search for lower electronic states, 2 runs (84 to 96 atoms): 21 to 87 s each on 16 vCPUs (AMD EPYC, Intel Xeon).", "searches for saddles and their ends with a learned potential, and not DFT (96 atoms): 26 s on one shared H100.", "rev-vdW-DF2 force constants of an adsorbate by finite differences in our DFT code, 2 runs (96 atoms): 421 to 1,554 s each on 16 vCPUs (AMD EPYC, Intel Xeon)."]}